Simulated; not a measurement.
{"formula": "Rb3AuGe4", "space_group": "Pmmn", "property": "electronic permittivity and Born charges", "method": {"name": "HSE06 perturbation theory, with the ions held, on the structure from r²SCAN", "program": "dft", "known_error": "In our tests of HSE06 on 19 crystals without moments, the electronic permittivity was typically 2% from the measured one, and at worst 35% too low."}, "notes": ["The indices and the reflectance, at normal incidence, hold well below the gap and above the vibrations, and the polarisability is by Clausius and Mossotti's relation. A single permittivity is a mean over directions, and the single index and the reflectance follow from the mean electronic permittivity. The principal indices are listed lowest first, and the birefringence is their spread.", "Tensors have x along a and y in the plane of a and b, and a Born tensor is that of the atom at its site's listed position, with a row for each direction of the field. An element's sites are numbered in the structure's order.", "The structure's stability wasn't tested in HSE06.", "The values leave out spin–orbit coupling.", "The remaining notes are on the crystal's structure and ground state.", "In an intermetallic compound, boride, carbide or silicide of a transition metal, the gap in r²SCAN can be too wide as well as too narrow."], "caution": "Some of these results are doubtful; see the notes after them.", "structure": {"origin_choice": 2, "cell": {"a": 6.943, "b": 12.505, "c": 6.136}, "sites": [["Rb", "2a", 0.25, 0.25, 0.0705], ["Rb", "4e", 0.25, 0.0149, 0.6661], ["Au", "2b", 0.25, 0.75, 0.8096], ["Ge", "4e", 0.25, 0.6404, 0.1724], ["Ge", "4f", 0.5543, 0.25, 0.5576]], "relaxed_in": "r²SCAN", "starting_structure": "a measured one from the Crystallography Open Database"}, "values": {"electronic_permittivity": 7.7, "refractive_index": 2.77, "principal_refractive_indices": [2.277, 2.39, 3.493], "birefringence": 1.216, "reflectance_below_the_gap": 0.221, "electronic_polarisability_Å3_per_formula_unit": 43.9, "electronic_permittivity_tensor": [[5.71, 0, 0], [0, 5.19, 0], [0, 0, 12.2]], "born_charges_e": [{"site": "Rb1", "mean": 1.38, "tensor": [[1.84, 0, 0], [0, 0.93, 0], [0, 0, 1.38]]}, {"site": "Rb2", "mean": 1.12, "tensor": [[0.99, 0, 0], [0, 1.49, 0.06], [0, 0.19, 0.87]]}, {"site": "Au", "mean": -0.16, "tensor": [[-0.67, 0, 0], [0, -0.68, 0], [0, 0, 0.87]]}, {"site": "Ge1", "mean": -0.84, "tensor": [[-0.48, 0, 0], [0, -1.07, -0.02], [0, -0.38, -0.95]]}, {"site": "Ge2", "mean": -0.89, "tensor": [[-1.09, 0, 0.04], [0, -0.55, 0], [-0.43, 0, -1.04]]}]}, "ground_state": {"method": "r²SCAN", "program": "dft", "energy_above_hull_meV_per_atom": 0, "magnetic_order": "none"}, "notes_on_the_results": {"notes": ["Those differ slightly, which adds to the error of any difference between the runs, and can by itself fail a check.", "The field's first k-mesh was too coarse, so HSE06's response is from a finer one.", "Where the gap without exact exchange is narrow or closed, as it is here, HSE06's electronic permittivity can be far off."]}, "run_times": {"this_property": ["HSE06 single point (16 atoms, 18 k-points): 21 s on 16 vCPUs (AMD EPYC).", "HSE06 DFPT permittivity and Born charges with their ground state (16 atoms, 18 k-points): 33 min on 32 vCPUs (AMD EPYC).", "r²SCAN DFPT permittivity and Born charges with their ground state (16 atoms, 18 k-points): 2.7 min on 16 vCPUs (AMD EPYC).", "r²SCAN DFPT permittivity and Born charges with their ground state (16 atoms, 48 k-points, 168-point k-mesh for the density and further k-points of its own for the field's response): 2.6 min on 16 vCPUs (AMD EPYC).", "HSE06 DFPT permittivity and Born charges with their ground state (16 atoms, 64 k-points, further k-points of its own for the field's response): 14 min on 32 vCPUs (AMD EPYC).", "Together these used 27 vCPU-hours."]}}